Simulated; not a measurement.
{"formula": "BaPuN2", "space_group": "P6_3/mmc", "property": "Bader charges", "method": {"name": "r²SCAN, with Bader's analysis of the density", "program": "our DFT code", "known_error": "In our tests on over 100 crystals, our DFT code's and VASP's mean charges of an element differed by 0.01 e in the median, and by about 0.3 e at most, in perchlorates, where our DFT code's match a calculation with all the electrons."}, "notes": ["A Bader charge is not an oxidation state: in a salt it's usually smaller, and in an alloy it also counts how the atoms share the space.", "Our own script averages the atoms' charges, and gives any maximum of the density on a bond between two like atoms of a non-metal or metalloid to those atoms.", "Electrons between the atoms, as in an electride, count as an atom's unless the density has a maximum there.", "The values leave out spin–orbit coupling.", "The remaining notes are on the crystal's structure and ground state.", "A partly filled 5f shell has several states in r²SCAN, and a calculation can end in one that is up to 0.1 eV per atom above the lowest, with another gap and another ranking of the magnetic orders. In our tests, r²SCAN's volumes for metals with moments on plutonium ran from 6% too small to 10% too large.", "The ground state's moments on plutonium are the spins alone, without the orbital moments that spin–orbit coupling brings. The real moments on plutonium, and their order, may be quite different, and in many such metals they vanish.", "DFT can miss strong correlation in the 5f bands of plutonium, so the real states at the Fermi level may be quite different.", "r²SCAN can give a metal moments that are too large, or that the real one lacks, and can choose the wrong order."], "caution": "The crystal's structure or ground state is in some doubt; see the notes after the results.", "values": {"mean_charges_e": {"Ba": 1.28, "Pu": 1.99, "N": -1.64}, "mean_basin_volumes_Å3": {"Ba": 23.7, "Pu": 17.4, "N": 15.1}}, "structure": {"cell": {"a": 3.621, "c": 12.55}, "sites": [["Ba", "2c", "1/3", "2/3", 0.25], ["Pu", "2a", 0, 0, 0], ["N", "4f", "1/3", "2/3", 0.5932]], "relaxed_in": "r²SCAN", "starting_structure": "a calculated one, made by putting other elements into a structure from the Materials Project or the Crystallography Open Database and relaxing it with the learned potential PET-OMat"}, "ground_state": {"method": "r²SCAN", "program": "our DFT code", "energy_above_hull_meV_per_atom": 0, "magnetic_order": "ferromagnetic"}, "notes_on_the_results": {"notes": ["The remaining notes are on the crystal's structure and ground state.", "The ground state's bands, in r²SCAN, touch or overlap only slightly, and that functional can close a real gap."]}, "run_times": {"this_property": ["Our DFT code, r²SCAN single point with Bader charges (8 atoms, 784 k-points, spin-polarised): 2.2 min on 4 vCPUs (Intel Xeon)."]}}